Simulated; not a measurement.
{"formula": "BeO", "space_group": "P6_3mc", "property": "sound speeds, the Debye temperature, and rough estimates of the thermal conductivity", "method": {"name": "Christoffel's equation for sound, starting from the crystal as relaxed in PBEsol", "program": "dft", "run_in": "PBEsol", "by_quantity": ["Debye temperature, longitudinal speed of sound, transverse speed of sound: PBEsol, from the elastic constants"], "in_general": "The elastic constants, from strained cells in the ground state's own method, give the speeds and the Debye temperature. Cahill's model gives the conductivity of a glass, and Slack's formula a rough one for the crystal, with no scattering calculated and the anharmonicity guessed from Poisson's ratio. In our test on 51 measured crystals, with r²SCAN's elastic constants, Slack's was typically off by a factor of 2.6, either way. The ground state's own program gives the stresses. Our own scripts fit the elastic constants to them, and apply the published formulas."}, "values": {"longitudinal_sound_speed_of_a_polycrystal_in_km/s": 11.84, "shear_sound_speed_of_a_polycrystal_in_km/s": 7.15, "Debye_mean_of_the_sound_speeds_in_km/s": 7.89, "highest_sound_speed_in_any_direction_in_km/s": 12.53, "lowest_sound_speed_in_any_direction_in_km/s": 6.74, "acoustic_impedance_of_a_polycrystal_in_MRayl": 35.8, "Debye_temperature_from_the_elastic_constants_in_K": 1236, "least_lattice_thermal_conductivity_at_300_K_by_Cahill's_model_in_W/(m_K)": 1.95, "lattice_thermal_conductivity_at_300_K_by_Slack's_formula_in_W/(m_K)": 108.7}, "structure": {"cell": {"a": 2.693, "c": 4.373}, "sites": [["Be", "2b", "1/3", "2/3", 0], ["O", "2b", "1/3", "2/3", 0.3777]], "relaxed_in": "PBEsol", "starting_structure": "a measured one from the Crystallography Open Database"}, "notes_on_the_results": {"notes": ["Sound, from the elastic constants by the DFT code's PBEsol: in a polycrystal 11.84 km/s lengthwise and 7.15 in shear, from a bulk modulus of 218 GPa, a shear modulus of 155 GPa and a density of 3.02 g/cm³. Its acoustic impedance is 35.8 MRayl.", "The three waves' speeds in km/s are 12.02, 7.18 and 6.74 along a; 12.53, 6.74 and 6.74 along c. Over all directions they range from 6.74 to 12.53.", "Debye temperature: 1236 K, from a mean speed of 7.89 km/s, which is over the single crystal's directions and weights the slowest waves most.", "Cahill's model gives 1.95 W/(m K) at 300 K for the conductivity that its lattice would have as a glass, which is roughly the least that it could have.", "Slack's formula gives 110 W/(m K) at 300 K, for 4 atoms in the primitive cell and a Grüneisen parameter of 1.34, which is only guessed from Poisson's ratio, 0.21. No scattering of phonons was calculated."]}, "run_times": {"this_calculation": ["PBEsol relaxation in a fixed cell for the elastic constants, 4 runs (4 atoms, 847 k-points): from 2 s (3 steps) to 6 s (4 steps) on 4 vCPUs (Intel Xeon), summing to 16 s."]}}